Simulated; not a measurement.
{"formula": "HgIn4As4Se", "space_group": "R3m", "property": "surface energy and work function", "of": {"face": "(1 1 -2 0)", "termination": "HgIn4As4Se, with HgIn4As4Se at 2.15 Å beneath it as cut"}, "method": {"name": "r²SCAN+rVV10 on a slab", "program": "dft", "known_error": "In our r²SCAN tests, work functions were 0.2 eV too low on average and up to 0.7 (37 faces of 16 crystals), and five elements' mean surface energies within 21% of measurement; compounds' are untested."}, "notes": ["The surface stress is rough: in our test on one face of a metal, it went from 0.8 to 1.9 N/m with the mesh and the thickness.", "The cut breaks 6.1 In–As (2.63 Å) and 1.5 Hg–Se (2.72 Å) bonds per nm², for the two new faces together.", "The slab is bare and stoichiometric. A learned potential (PET-OMat) chose its cut and starting positions, from which r²SCAN+rVV10 relaxed it. A reconstruction may have been missed, and no other thickness was tried.", "The values leave out spin–orbit coupling."], "caution": "Some of these results are doubtful; see the notes after them.", "values": {"surface_energy_J_per_m2": 0.61, "work_function_eV": null, "tensile_surface_stress_averaged_over_directions_N_per_m": 0.5, "outer_atoms_move_out_from_slab_middle_A": {"Hg": -0.57, "In": -0.47, "As": 0.27, "Se": 0.18}}, "structure": {"cell": {"a": 4.304, "c": 52.931}, "sites": [["Hg", "3a", 0, 0, 0], ["In", "3a", 0, 0, 0.1972], ["In", "3a", 0, 0, 0.3978], ["In", "3a", 0, 0, 0.5965], ["In", "3a", 0, 0, 0.7975], ["As", "3a", 0, 0, 0.0483], ["As", "3a", 0, 0, 0.2471], ["As", "3a", 0, 0, 0.4477], ["As", "3a", 0, 0, 0.8474], ["Se", "3a", 0, 0, 0.6458]], "relaxed_in": "r²SCAN+rVV10", "starting_structure": "a calculated one, made by putting other elements into a structure from the Materials Project or the Crystallography Open Database and relaxing it with the learned potential PET-OMat", "slab": {"atoms": 50, "thickness_A": 10.8, "surface_cell": {"a": 7.46, "b": 17.82, "gamma": 82.0}}}, "ground_state": {"method": "r²SCAN+rVV10", "program": "dft", "energy_above_hull_meV_per_atom": 10, "magnetic_order": "none"}, "notes_on_the_results": {"notes": ["The crystal has next to no gap, but the slab has one of 0.93 eV, and its Fermi level is taken at the middle of that. So its levels are unreliable, and aren't given as values.", "The remaining notes are on the crystal's structure and ground state.", "The ground state's bands, in r²SCAN+rVV10, touch or overlap only slightly, and that functional can close a real gap."]}, "run_times": {"this_property": ["The learned potential PET-OMat, first guess at the structure, which DFT may not use (10 atoms): 6 s on 4 vCPUs (AMD EPYC).", "The learned potential PET-OMat, screening and relaxations of candidate slabs, 3 runs (at most 112 atoms): from 41 s (1 face) to 3.8 min (14 faces) on 16 vCPUs (Intel Xeon), summing to 5.6 min.", "r²SCAN+rVV10 relaxation in a fixed cell, 6 runs (cell with vacuum): from 2.6 min (20 atoms, 45 k-points, 13 steps) to 17 min (60 atoms, 15 k-points, 18 steps) on 16 vCPUs (AMD EPYC), summing to 51 min.", "r²SCAN+rVV10 single point, 9 runs: from 67 s (20 atoms, 104 k-points, cell with vacuum) to 5.0 min (60 atoms, 28 k-points, cell with vacuum) on 16 vCPUs (AMD EPYC), summing to 27 min.", "r²SCAN+rVV10 single point with band energies, 4 runs (bands at 17 k-points, cell with vacuum): from 4.8 min (50 atoms, 32 k-points) to 8.9 min (60 atoms, 28 k-points) on 16 vCPUs (AMD EPYC), summing to 28 min.", "Together these used 30 vCPU-hours.", "These runs were for 6 cuts of its faces together."]}}